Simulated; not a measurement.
{"material": "amorphous Si₇₇Ti₂₃ oxide", "nominal_atomic_percent": {"O": 66.67, "Si": 25.67, "Ti": 7.67}, "how_its_cells_were_made": "The learned potential PET-MAD-S 1.6 cooled 6 melts of about 102 atoms (starting temperature 4000 to 4400 K) at 89 to 97 K/ps, with its pressure corrected to DFT's, to 45% of their starting temperature, and then to 300 K in a few ps. VASP, in r²SCAN+rVV10 without spin, then relaxed each glass's atoms and volume at 0 K. Springs kept the hot anions from pairing. So fast a quench leaves more disorder than a real glass has, and the composition may really crystallise or unmix.", "cell": "Number 3 of 6. One cell's values scatter about the glass's.", "atoms_in_the_cell": {"O": 66, "Si": 26, "Ti": 7}, "structure": {"method": "A learned potential's quench, last relaxed in r²SCAN+rVV10 by our DFT code.", "cubic_cell_side_angstrom": 11.283, "positions_angstrom": {"O": [[2.41, 8.02, 2.33], [1.94, 0.74, 10.49], [6.9, 9.72, 10.28], [9.48, 5.85, 10.64], [0.64, 3.08, 7.41], [6.8, 1.65, 5.08], [10.56, 9.75, 5.57], [8.74, 0.28, 6.15], [0.06, 0.87, 6.15], [4.81, 3.29, 4.99], [7.64, 6.03, 6.76], [9.1, 2.53, 2.22], [8.02, 3.58, 11.09], [5.55, 6.89, 2.3], [2.36, 2.17, 5.55], [0.55, 7.61, 9.17], [3.04, 5.18, 9.84], [9.48, 5.8, 4.85], [1.16, 3.52, 9.93], [2.76, 9.97, 8.91], [10.54, 3.72, 0.48], [7.18, 7.35, 9.06], [0.2, 9.94, 2.56], [9.92, 7.79, 3.18], [2.1, 0.94, 7.81], [1.9, 0.55, 1.75], [10.88, 1.47, 9.22], [10.19, 10.59, 8.07], [4.01, 9.74, 6.57], [2.56, 4.25, 4.02], [7.6, 5.29, 1.83], [6.44, 10.34, 5.65], [0.37, 2.89, 2.72], [11.07, 8.0, 0.84], [11.22, 10.5, 10.56], [5.01, 8.39, 4.52], [4.92, 3.15, 10.13], [1.82, 9.62, 4.49], [4.2, 0.8, 9.31], [3.55, 1.99, 3.14], [5.92, 8.01, 6.92], [9.08, 9.65, 1.61], [1.8, 9.79, 0.62], [7.31, 7.53, 0.39], [4.33, 1.31, 0.7], [7.28, 4.28, 4.82], [9.23, 8.49, 10.1], [3.09, 7.75, 10.69], [0.23, 5.72, 3.1], [11.01, 1.11, 0.83], [3.85, 10.69, 2.64], [0.35, 7.41, 5.12], [7.17, 6.94, 4.34], [6.34, 2.92, 2.77], [8.08, 11.12, 3.67], [5.62, 5.58, 0.02], [8.82, 0.22, 10.22], [1.39, 9.13, 6.9], [7.2, 11.23, 1.17], [2.27, 4.22, 1.05], [3.17, 7.57, 7.92], [1.05, 6.09, 11.02], [5.51, 5.61, 8.27], [6.46, 1.12, 10.38], [9.96, 3.85, 9.15], [6.8, 9.08, 2.78]], "Si": [[10.22, 11.03, 6.5], [10.26, 0.0, 9.54], [7.63, 8.28, 10.28], [0.97, 0.05, 0.34], [5.37, 9.15, 5.91], [2.69, 0.28, 9.15], [2.86, 9.13, 7.53], [10.4, 8.89, 2.09], [4.94, 1.57, 10.51], [6.12, 7.82, 3.49], [7.38, 11.18, 10.84], [0.7, 8.97, 5.46], [6.54, 6.33, 1.13], [10.6, 2.47, 1.55], [7.89, 5.75, 5.17], [3.33, 2.89, 4.46], [6.31, 3.04, 4.41], [0.01, 2.97, 8.91], [9.44, 4.23, 10.65], [6.55, 6.76, 7.71], [3.49, 0.86, 2.01], [7.49, 0.19, 5.14], [1.8, 4.65, 10.87], [7.78, 10.27, 2.34], [10.63, 6.66, 4.09], [1.29, 1.76, 6.69]], "Ti": [[1.37, 4.38, 2.7], [1.8, 8.0, 0.7], [2.15, 9.87, 2.74], [10.54, 7.31, 10.43], [4.92, 4.89, 9.83], [2.26, 6.96, 9.35], [7.67, 3.48, 1.65]]}}, "density": {"method": "The volume that VASP's r²SCAN+rVV10 gave after the learned potential's quench.", "known_error": "It was 4% from the measured density (root mean square) in 45 oxide glasses and dense films.", "g_per_cm3": 2.45}, "thermal_conductivity": {"method": "Calculated by the harmonic theory of Allen and Feldman, in r²SCAN+rVV10 without spin, by our plane-wave PAW DFT code. That relaxed the cell's atoms again at its volume, to 0.003 eV/Å, and found its force constants by perturbation theory, at 500 eV and Γ. They were interpolated to 4×4×4 wavevectors, with the long-ranged forces of the Born charges. A mode's diffusivity sums its couplings to the others by the heat flux, and we gave that sum's delta function a Gaussian's standard deviation of 1.4 meV, which is four spacings of the lower half of the modes. The modes have Bose–Einstein statistics, and the structure is frozen at every temperature. Anharmonicity, the long free paths of sound waves, any electrons' heat and a film's interfaces are left out.", "known_error": "It usually reads low, and it failed its check on films. For about 55 bulk oxide glasses at room temperature, it gave a median 0.8 of the measured value, and 0.65 to 1.1 for eight in ten. About a quarter of those were measured as diffusivities, which we multiplied by our own heat capacities. For 19 oxide and nitride films the median was 0.8 too, but that range was 0.5 to 1.6, and it predicted the changes between one laboratory's films no better than assuming none. In–Zn and In–Ga–Zn oxides read 0.45 to 0.75, and no oxide of Hf or Zr could be checked. Other temperatures are nearly unchecked, and the cold values can be much lower still, as Si₃N₄'s was at 100 K.", "at_300_k_w_per_m_k": 0.944, "along_x_y_and_z_at_300_k_w_per_m_k": [0.843, 0.987, 1.0], "by_temperature_w_per_m_k": {"100 K": 0.475, "150 K": 0.661, "200 K": 0.787, "250 K": 0.877, "300 K": 0.944, "400 K": 1.04, "500 K": 1.09, "600 K": 1.13}}, "dielectric_response": {"method": "Perturbation theory in r²SCAN+rVV10 by our DFT code, on a shifted 2×2×2 mesh, with the ions' part from the harmonic modes at Γ. One soft mode can dominate that part in a cell.", "known_error": "These weren't themselves checked against measurements. In 356 oxide cells both constants were a median 2% above those of a method in VASP, whose static constant erred by about 25% against measured oxides. That one was 1.6 to 1.8 times too high for five of nine films with much La or Zr, and only 0.4 to 0.6 of the four highest measured constants, those of Nb₂O₅, SrTa₂O₆, LaLuO₃ and a bismuth borate.", "electronic_dielectric_constant": 2.5, "static_dielectric_constant": 4.92, "mean_born_charges_e": {"O": -1.74, "Si": 3.44, "Ti": 3.61}}, "run_times": ["r²SCAN+rVV10 relaxation, perturbation theory with a field and Allen–Feldman sums in our DFT code (99 atoms): 471 s on 16 vCPUs (AMD EPYC)."]}